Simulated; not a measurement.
{"material": "amorphous Ga₀.₉Si₀.₁O₁.₅₅ on monolayer MoS₂", "family": "amorphous insulators on monolayer channels", "design": {"channel": "MoS2", "host": "Ga", "guest": "Si", "share": 0.1, "nitrogen": 0}, "what": "one periodic stack of amorphous Ga₀.₉Si₀.₁O₁.₅₅ and monolayer MoS₂, with two interfaces", "formula": "Ga48Mo12H8O86S24Si5", "method": "A stack is periodic, with one perfect trigonal prismatic sheet of 12 formula units between the two faces of a film of the insulator. The film was melted and quenched alone by the learned potential PET-MAD, with every mass set to 25 u, and four hydrogens on each face, which extra anions balance (two H₂O in an oxide). Restraints kept it within 21 Å, the anions apart, and each hydrogen on an anion near its face. That potential, with D3's dispersion, laid the sheet on the film and set the stack's height. Then r²SCAN+rVV10 relaxed its atoms for up to about eight steps at Γ, and r²SCAN at one other k-point lined up the sheet and the film's middle by the potentials at their atoms. The insulator's edges are medians over 6 cells of the glass alone, which PET-MAD quenched and r²SCAN relaxed. They are from PBE0 with 1/ε∞ of exact exchange, in one snapshot of PET-MAD's zero-point and 300 K vibrations. The sheet is cut from the 2H crystal, as r²SCAN+rVV10 relaxes that. Its edges are the free sheet's in HSE06, each moved as spin–orbit coupling moves r²SCAN's. The code is our DFT code, but for the crystal, the spin–orbit shifts and the glass's ε∞, which are VASP's.", "check_against_measurements": {"summary": "This method failed its check, against 20 barriers for holes by photoemission on MoS₂ and WS₂ of one or more layers. A change of insulator was 1.31 eV off (root mean square), where 0.5 was allowed and predicting no change gives 1.28. The values were 1.0 eV off, and the worst, one each of TiO₂ and ZnO, 2.5 eV. Three changes of channel on silica were 0.95 eV off, against 0.57. Six conduction edges by internal photoemission were from 0.4 eV too low to 1.4 eV too high. These figures are from before hydrogen was tethered to the anions in the melt. The channel's gap, which the barrier for electrons subtracts, is unchecked, as are the density, the permittivity and the bonds.", "properties": {}}, "caveats": ["The barriers rest on the dipoles of the film's faces, which the potential and the assumed amount of hydrogen set, and the standard errors leave that out. The potential feels no long-range field, and nothing keeps a film unpolarised. So a stack's barriers are for the film's middle, between faces whose own can differ by 2 eV. An insulator that is grown on a sheet may meet it quite differently, and its screening of the sheet's gap isn't included.", "A stack has a gap if r²SCAN gives it over 0.3 eV at its one k-point. The others are averaged in, and the mean is unsound if they are the majority.", "By our own rule, a cell is partly crystallised if its cations' strongest Bragg peak is over half a perfect crystal's. Glassy ones have 0.15 to 0.4 of it, and some lie between.", "The hybrid's gaps of these glasses can miss those of real films by about 2 eV either way. Silica's is 9.9 eV against a measured 8.9 (Afanas'ev and Stesmans, 2000).", "The quick quench leaves defects in some films, such as molecules of water, or silicon with under four anions."], "this_stack": {"electron_barrier_ev": 0.019, "hole_barrier_ev": 3.057, "r2scan_gap_at_one_k_point_ev": 1.795}, "mean_of_all_stacks": {"electron_barrier_ev": 0.382, "hole_barrier_ev": 2.694, "percent_with_a_gap": 100.0}, "partly_crystallised": false, "strongest_bragg_peak_of_the_cations": 0.179, "closest_pair_across_without_hydrogen": {"atoms": "S–O", "angstrom": 2.92}, "hydrogens_on_no_anion": 0, "oxygens_with_two_or_more_hydrogens": 0, "silicons_with_under_four_anions": 0, "quench_ps": 15.0, "structure_from_learned_potential": {"lattice_angstrom": [[11.0, 0.0, 0.0], [-5.5, 9.526, 0.0], [0.0, 0.0, 25.797]], "sites_fractional": [["Mo", 0.1836, 0.6526, 0.0498], ["S", 0.8497, 0.3201, 0.9899], ["S", 0.85, 0.3208, 0.1107], ["Mo", 0.3504, 0.9863, 0.0501], ["S", 0.0167, 0.6529, 0.9897], ["S", 0.0171, 0.6529, 0.1103], ["Mo", 0.1852, 0.1535, 0.0502], ["S", 0.8496, 0.8197, 0.9901], ["S", 0.8499, 0.8191, 0.1103], ["Mo", 0.3503, 0.4855, 0.0493], ["S", 0.0172, 0.1533, 0.9911], ["S", 0.0177, 0.1536, 0.1101], ["Mo", 0.5168, 0.82, 0.0498], ["S", 0.1826, 0.4858, 0.9893], ["S", 0.1843, 0.4862, 0.1096], ["Mo", 0.5156, 0.3191, 0.0493], ["S", 0.1841, 0.9861, 0.9903], ["S", 0.1829, 0.9856, 0.1102], ["Mo", 0.6833, 0.653, 0.0491], ["S", 0.3499, 0.3191, 0.9893], ["S", 0.3513, 0.3205, 0.1101], ["Mo", 0.8494, 0.9857, 0.0503], ["S", 0.5167, 0.6539, 0.9889], ["S", 0.5183, 0.6533, 0.1093], ["Mo", 0.6832, 0.1537, 0.0502], ["S", 0.3502, 0.8197, 0.9896], ["S", 0.35, 0.8196, 0.1102], ["Mo", 0.8495, 0.4862, 0.0499], ["S", 0.517, 0.1526, 0.9896], ["S", 0.5162, 0.1541, 0.1103], ["Mo", 0.0164, 0.8192, 0.05], ["S", 0.6833, 0.4859, 0.989], ["S", 0.6807, 0.4859, 0.1089], ["Mo", 0.0165, 0.3205, 0.0501], ["S", 0.6837, 0.9871, 0.9901], ["S", 0.6829, 0.9869, 0.1104], ["Ga", 0.9531, 0.3183, 0.6605], ["Ga", 0.9674, 0.6194, 0.6822], ["O", 0.2679, 0.0816, 0.2204], ["O", 0.0217, 0.7634, 0.3792], ["Ga", 0.7523, 0.8975, 0.3027], ["Ga", 0.0085, 0.1463, 0.8732], ["Ga", 0.0787, 0.1676, 0.5891], ["O", 0.2308, 0.553, 0.5475], ["Ga", 0.6579, 0.8213, 0.773], ["O", 0.7846, 0.783, 0.8021], ["Ga", 0.3775, 0.309, 0.6547], ["Ga", 0.9656, 0.8875, 0.8264], ["O", 0.6618, 0.2126, 0.5896], ["O", 0.9983, 0.0589, 0.4386], ["O", 0.8225, 0.7817, 0.3137], ["O", 0.4438, 0.0594, 0.4973], ["O", 0.5504, 0.6141, 0.5372], ["O", 0.5007, 0.9651, 0.4071], ["Ga", 0.6238, 0.5183, 0.5731], ["O", 0.1485, 0.9269, 0.8072], ["O", 0.2342, 0.9515, 0.6845], ["O", 0.1901, 0.1799, 0.6456], ["Ga", 0.3005, 0.1875, 0.3726], ["Ga", 0.9505, 0.1017, 0.7428], ["O", 0.8094, 0.5837, 0.7272], ["Si", 0.2429, 0.473, 0.2403], ["O", 0.0334, 0.2901, 0.7205], ["O", 0.7051, 0.2459, 0.4738], ["Ga", 0.8736, 0.6162, 0.4882], ["O", 0.587, 0.3865, 0.5171], ["O", 0.902, 0.4532, 0.6476], ["O", 0.9957, 0.9674, 0.8942], ["O", 0.9944, 0.8214, 0.4754], ["Ga", 0.4732, 0.1111, 0.4263], ["O", 0.1854, 0.4752, 0.4388], ["Ga", 0.1576, 0.5849, 0.4863], ["O", 0.7156, 0.848, 0.2283], ["Ga", 0.529, 0.708, 0.2447], ["O", 0.4174, 0.0632, 0.7871], ["O", 0.2032, 0.267, 0.4026], ["Ga", 0.8151, 0.6899, 0.3783], ["Ga", 0.5547, 0.4367, 0.4471], ["Ga", 0.5889, 0.2236, 0.5277], ["Ga", 0.7597, 0.6011, 0.7951], ["O", 0.1619, 0.4454, 0.6431], ["O", 0.4855, 0.7492, 0.4698], ["O", 0.8913, 0.1341, 0.2275], ["O", 0.3079, 0.6487, 0.7237], ["O", 0.8586, 0.1581, 0.8931], ["O", 0.1866, 0.6978, 0.6303], ["O", 0.2141, 0.3173, 0.2268], ["Ga", 0.4662, 0.4793, 0.3197], ["O", 0.3081, 0.5053, 0.3012], ["O", 0.7516, 0.2234, 0.6885], ["O", 0.1368, 0.087, 0.3245], ["O", 0.2118, 0.6783, 0.8346], ["Ga", 0.4087, 0.5901, 0.4269], ["O", 0.3371, 0.6641, 0.379], ["Ga", 0.7837, 0.6269, 0.2711], ["O", 0.6717, 0.4865, 0.6385], ["O", 0.8383, 0.3463, 0.2828], ["O", 0.0342, 0.9791, 0.5894], ["O", 0.5251, 0.5473, 0.3851], ["O", 0.556, 0.8235, 0.3051], ["O", 0.4903, 0.2759, 0.4066], ["Ga", 0.0882, 0.9746, 0.6627], ["Ga", 0.2709, 0.7879, 0.6939], ["O", 0.9506, 0.2593, 0.482], ["Ga", 0.0286, 0.1361, 0.3658], ["Ga", 0.3535, 0.4545, 0.5394], ["O", 0.9199, 0.189, 0.6039], ["Ga", 0.4119, 0.3968, 0.7769], ["O", 0.3102, 0.1285, 0.8735], ["O", 0.1002, 0.6993, 0.7323], ["O", 0.3824, 0.4252, 0.7059], ["O", 0.8208, 0.8826, 0.5167], ["O", 0.824, 0.6319, 0.5521], ["Ga", 0.9129, 0.2285, 0.2872], ["O", 0.7488, 0.0119, 0.7536], ["O", 0.2379, 0.7763, 0.4712], ["Ga", 0.7478, 0.6631, 0.6779], ["O", 0.7858, 0.8145, 0.4169], ["Ga", 0.9551, 0.5089, 0.241], ["Ga", 0.6898, 0.3295, 0.6523], ["Ga", 0.3991, 0.0782, 0.7174], ["Ga", 0.239, 0.1896, 0.2646], ["O", 0.1807, 0.2732, 0.5322], ["O", 0.8477, 0.0671, 0.3329], ["O", 0.582, 0.4661, 0.8051], ["O", 0.6279, 0.7202, 0.7096], ["Ga", 0.7245, 0.081, 0.5867], ["Ga", 0.3371, 0.6541, 0.7983], ["Ga", 0.1772, 0.491, 0.3579], ["O", 0.8658, 0.3358, 0.3968], ["O", 0.9429, 0.7561, 0.6484], ["Si", 0.2437, 0.5953, 0.6115], ["O", 0.2926, 0.2028, 0.7752], ["O", 0.285, 0.4608, 0.792], ["Ga", 0.6249, 0.7945, 0.52], ["O", 0.4569, 0.945, 0.702], ["Ga", 0.1024, 0.7293, 0.8038], ["Ga", 0.1483, 0.8563, 0.4324], ["O", 0.3944, 0.4443, 0.4695], ["Ga", 0.4521, 0.896, 0.4793], ["O", 0.9584, 0.5044, 0.4826], ["O", 0.1855, 0.2881, 0.8848], ["O", 0.7893, 0.5107, 0.2156], ["O", 0.6098, 0.9515, 0.5354], ["O", 0.9913, 0.0702, 0.8077], ["O", 0.5867, 0.5794, 0.2654], ["O", 0.0575, 0.3074, 0.3344], ["Ga", 0.1196, 0.2727, 0.4648], ["O", 0.7654, 0.5299, 0.3343], ["O", 0.4108, 0.6718, 0.6179], ["O", 0.6649, 0.9596, 0.6421], ["O", 0.4255, 0.4005, 0.5928], ["O", 0.5147, 0.7738, 0.8144], ["O", 0.492, 0.2355, 0.6761], ["Ga", 0.6481, 0.0383, 0.704], ["Ga", 0.1119, 0.7467, 0.3199], ["O", 0.7495, 0.5556, 0.4355], ["O", 0.2783, 0.0279, 0.4091], ["Ga", 0.4259, 0.8388, 0.349], ["O", 0.3918, 0.2906, 0.3117], ["Ga", 0.8662, 0.4424, 0.3458], ["Ga", 0.2273, 0.45, 0.7177], ["O", 0.9311, 0.6856, 0.8313], ["O", 0.0962, 0.4725, 0.2322], ["O", 0.2968, 0.8625, 0.314], ["O", 0.3678, 0.6091, 0.21], ["Si", 0.8992, 0.9018, 0.4606], ["O", 0.9521, 0.9706, 0.7024], ["O", 0.9901, 0.6851, 0.2635], ["Si", 0.8674, 0.3301, 0.4584], ["Ga", 0.8845, 0.8057, 0.5822], ["O", 0.0625, 0.5613, 0.3382], ["Ga", 0.5766, 0.7684, 0.6481], ["Si", 0.2956, 0.0849, 0.8126], ["O", 0.7101, 0.7391, 0.6147], ["H", 0.2763, 0.01, 0.2389], ["H", 0.7437, 0.9341, 0.2089], ["H", 0.7046, 0.4216, 0.2101], ["H", 0.9734, 0.1821, 0.2056], ["H", 0.7786, 0.1033, 0.8711], ["H", 0.2117, 0.3549, 0.8562], ["H", 0.0851, 0.9825, 0.9071], ["H", 0.2857, 0.202, 0.8802]]}, "structure_after_r2scan": {"lattice_angstrom": [[11.0, 0.0, 0.0], [-5.5, 9.526, 0.0], [0.0, 0.0, 25.797]], "sites_fractional": [["Mo", 0.1771, 0.6183, 0.0532], ["S", 0.8437, 0.2866, 0.9926], ["S", 0.8425, 0.2856, 0.1139], ["Mo", 0.3433, 0.9509, 0.0521], ["S", 0.01, 0.6179, 0.9926], ["S", 0.0099, 0.6172, 0.1141], ["Mo", 0.1771, 0.1182, 0.0528], ["S", 0.8431, 0.7844, 0.9922], ["S", 0.8421, 0.7836, 0.1134], ["Mo", 0.3434, 0.451, 0.0523], ["S", 0.01, 0.1199, 0.9934], ["S", 0.0106, 0.1182, 0.1133], ["Mo", 0.5097, 0.7846, 0.0525], ["S", 0.1761, 0.4521, 0.9922], ["S", 0.1782, 0.4517, 0.113], ["Mo", 0.508, 0.2827, 0.0515], ["S", 0.1755, 0.9504, 0.9922], ["S", 0.1769, 0.9508, 0.1129], ["Mo", 0.6763, 0.6179, 0.052], ["S", 0.3421, 0.2841, 0.9916], ["S", 0.344, 0.2845, 0.1129], ["Mo", 0.843, 0.951, 0.0528], ["S", 0.5095, 0.6181, 0.9915], ["S", 0.5114, 0.618, 0.1124], ["Mo", 0.6768, 0.119, 0.0526], ["S", 0.3428, 0.7836, 0.9918], ["S", 0.344, 0.7861, 0.1131], ["Mo", 0.8429, 0.4513, 0.0531], ["S", 0.5101, 0.1168, 0.9912], ["S", 0.5089, 0.1178, 0.1128], ["Mo", 0.0093, 0.7842, 0.0531], ["S", 0.6768, 0.4509, 0.9914], ["S", 0.6718, 0.4482, 0.1114], ["Mo", 0.0098, 0.2861, 0.0532], ["S", 0.677, 0.9518, 0.9921], ["S", 0.6761, 0.952, 0.1128], ["Ga", 0.9561, 0.327, 0.6596], ["Ga", 0.9672, 0.6276, 0.682], ["O", 0.2703, 0.0854, 0.2219], ["O", 0.0213, 0.776, 0.3786], ["Ga", 0.7545, 0.9109, 0.301], ["Ga", 0.0081, 0.1443, 0.8758], ["Ga", 0.0814, 0.177, 0.5883], ["O", 0.2332, 0.5616, 0.5456], ["Ga", 0.6619, 0.8306, 0.7716], ["O", 0.7867, 0.7889, 0.7997], ["Ga", 0.3817, 0.3185, 0.6534], ["Ga", 0.9671, 0.8921, 0.8252], ["O", 0.6637, 0.2212, 0.5891], ["O", 0.9995, 0.0668, 0.4377], ["O", 0.8233, 0.7939, 0.3134], ["O", 0.4453, 0.0696, 0.4969], ["O", 0.5552, 0.6236, 0.5342], ["O", 0.5017, 0.9755, 0.4069], ["Ga", 0.6268, 0.5291, 0.572], ["O", 0.1507, 0.9339, 0.8051], ["O", 0.2371, 0.9596, 0.682], ["O", 0.1943, 0.1894, 0.6442], ["Ga", 0.3004, 0.1958, 0.3718], ["Ga", 0.9553, 0.1115, 0.7438], ["O", 0.8087, 0.5884, 0.7262], ["Si", 0.2434, 0.4803, 0.2405], ["O", 0.037, 0.2985, 0.7193], ["O", 0.7096, 0.2543, 0.4753], ["Ga", 0.8754, 0.6249, 0.4874], ["O", 0.5897, 0.3963, 0.5161], ["O", 0.9049, 0.4622, 0.6472], ["O", 0.9906, 0.9629, 0.8939], ["O", 0.9949, 0.8307, 0.4753], ["Ga", 0.4713, 0.1197, 0.4261], ["O", 0.1893, 0.4864, 0.4375], ["Ga", 0.1601, 0.5952, 0.4847], ["O", 0.7151, 0.8567, 0.228], ["Ga", 0.5295, 0.7169, 0.2448], ["O", 0.4193, 0.0714, 0.7848], ["O", 0.2048, 0.2765, 0.4019], ["Ga", 0.8138, 0.7002, 0.3778], ["Ga", 0.5564, 0.4461, 0.4463], ["Ga", 0.5902, 0.2332, 0.5274], ["Ga", 0.7608, 0.6064, 0.7944], ["O", 0.1644, 0.4542, 0.6414], ["O", 0.4854, 0.7586, 0.4696], ["O", 0.8933, 0.1429, 0.2285], ["O", 0.3109, 0.6569, 0.7215], ["O", 0.8586, 0.1576, 0.8943], ["O", 0.1922, 0.7085, 0.6276], ["O", 0.2154, 0.3249, 0.2271], ["Ga", 0.4677, 0.4875, 0.3193], ["O", 0.3085, 0.5118, 0.3016], ["O", 0.7546, 0.2308, 0.6874], ["O", 0.1371, 0.0971, 0.3239], ["O", 0.2139, 0.6849, 0.8326], ["Ga", 0.4123, 0.6013, 0.4262], ["O", 0.3416, 0.6759, 0.3782], ["Ga", 0.7861, 0.64, 0.2707], ["O", 0.6731, 0.4938, 0.6374], ["O", 0.8433, 0.3616, 0.2818], ["O", 0.0349, 0.988, 0.5888], ["O", 0.5284, 0.5576, 0.3846], ["O", 0.5577, 0.8351, 0.3044], ["O", 0.4908, 0.2849, 0.4062], ["Ga", 0.0911, 0.9847, 0.662], ["Ga", 0.2729, 0.7954, 0.6918], ["O", 0.9552, 0.2702, 0.4791], ["Ga", 0.0291, 0.1469, 0.3651], ["Ga", 0.3569, 0.4652, 0.5383], ["O", 0.9223, 0.1981, 0.6028], ["Ga", 0.4114, 0.4031, 0.7763], ["O", 0.3162, 0.1335, 0.872], ["O", 0.1033, 0.7081, 0.7307], ["O", 0.3853, 0.4329, 0.7049], ["O", 0.823, 0.8939, 0.5168], ["O", 0.8276, 0.6413, 0.5515], ["Ga", 0.9168, 0.243, 0.2866], ["O", 0.753, 0.0208, 0.7525], ["O", 0.2389, 0.7862, 0.4702], ["Ga", 0.7474, 0.6693, 0.6771], ["O", 0.7831, 0.8215, 0.418], ["Ga", 0.9573, 0.5216, 0.2386], ["Ga", 0.6926, 0.338, 0.6515], ["Ga", 0.4017, 0.0845, 0.7151], ["Ga", 0.2414, 0.1973, 0.2639], ["O", 0.1833, 0.283, 0.5315], ["O", 0.8492, 0.0788, 0.3321], ["O", 0.5821, 0.4747, 0.8041], ["O", 0.6293, 0.7284, 0.7083], ["Ga", 0.7269, 0.0906, 0.5855], ["Ga", 0.3399, 0.6623, 0.7962], ["Ga", 0.1796, 0.5027, 0.358], ["O", 0.86, 0.345, 0.3958], ["O", 0.9436, 0.7652, 0.6484], ["Si", 0.247, 0.6039, 0.6096], ["O", 0.2917, 0.2101, 0.7745], ["O", 0.2865, 0.4694, 0.7907], ["Ga", 0.6271, 0.8049, 0.5187], ["O", 0.46, 0.9517, 0.7002], ["Ga", 0.1055, 0.7378, 0.8022], ["Ga", 0.1479, 0.8655, 0.432], ["O", 0.3952, 0.453, 0.4684], ["Ga", 0.454, 0.9066, 0.4789], ["O", 0.9611, 0.5141, 0.4811], ["O", 0.1849, 0.2859, 0.8879], ["O", 0.7946, 0.5296, 0.2147], ["O", 0.612, 0.9617, 0.5341], ["O", 0.992, 0.0754, 0.8087], ["O", 0.5882, 0.5897, 0.2656], ["O", 0.0573, 0.3192, 0.3354], ["Ga", 0.1245, 0.2835, 0.4639], ["O", 0.7664, 0.5418, 0.3337], ["O", 0.4143, 0.6768, 0.6152], ["O", 0.6683, 0.9676, 0.6404], ["O", 0.4288, 0.4117, 0.5918], ["O", 0.5169, 0.7856, 0.8117], ["O", 0.4947, 0.2434, 0.6748], ["Ga", 0.6518, 0.0457, 0.7026], ["Ga", 0.114, 0.7585, 0.3203], ["O", 0.7511, 0.5651, 0.435], ["O", 0.2774, 0.0377, 0.4094], ["Ga", 0.4292, 0.8507, 0.3486], ["O", 0.3935, 0.2991, 0.3114], ["Ga", 0.8691, 0.4558, 0.3449], ["Ga", 0.2303, 0.4581, 0.7163], ["O", 0.9331, 0.6909, 0.8292], ["O", 0.0961, 0.4795, 0.2336], ["O", 0.299, 0.8756, 0.3148], ["O", 0.3674, 0.6182, 0.2109], ["Si", 0.9, 0.911, 0.4605], ["O", 0.9574, 0.9825, 0.7022], ["O", 0.9932, 0.695, 0.2644], ["Si", 0.8693, 0.3399, 0.4572], ["Ga", 0.8861, 0.8142, 0.5822], ["O", 0.0656, 0.5752, 0.341], ["Ga", 0.578, 0.7763, 0.6469], ["Si", 0.2975, 0.0919, 0.8111], ["O", 0.7097, 0.7439, 0.6133], ["H", 0.2837, 0.018, 0.2414], ["H", 0.7409, 0.9379, 0.2059], ["H", 0.7097, 0.45, 0.2015], ["H", 0.972, 0.1886, 0.2049], ["H", 0.7756, 0.0953, 0.8748], ["H", 0.21, 0.359, 0.862], ["H", 0.0699, 0.9665, 0.9117], ["H", 0.2874, 0.2025, 0.881]]}, "definitions": "The barrier for holes is the channel's valence edge less the insulator's, and that for electrons is the insulator's conduction edge less the channel's. By our own rule, the glass's valence edge passes over one filled level for every 20 anions, which in oxides usually puts it 0.2 to 0.7 eV under the highest, and with nitrogen can put it further. Its conduction edge passes over up to as many empty levels that are spread over fewer than ten atoms.", "run_times": ["r²SCAN and HSE06 on the channel in our DFT code, 2 runs (3 to 12 atoms): 8 to 30 s each on 16 vCPUs (AMD EPYC, Intel Xeon).", "melt, quench and vibrations of the glass with PET-MAD, 6 runs (125 atoms): 2,671 to 3,158 s each on 4 vCPUs (AMD EPYC).", "r²SCAN relaxation of the glass in our DFT code, 6 runs (125 atoms): 157 to 601 s each on 16 vCPUs (AMD EPYC, Intel Xeon).", "levels of the glass in our DFT code, once with HSE06 and twice with dielectric-dependent PBE0, 6 runs (125 atoms): 372 to 672 s each on 16 vCPUs (AMD EPYC).", "melt and quench of the film with PET-MAD, 16 runs (147 atoms): 2,360 to 4,564 s each on 4 vCPUs (AMD EPYC).", "relaxation of the sheet on the film with PET-MAD and D3, 16 runs (183 atoms): 611 to 953 s each on 4 vCPUs (AMD EPYC).", "r²SCAN+rVV10 relaxation of the stack in our DFT code, 16 runs (183 atoms): 59 to 314 s each on 16 vCPUs (AMD EPYC)."]}